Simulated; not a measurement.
{"formula": "CuCo2S4", "space_group": "Fd-3m", "property": "electron–phonon coupling and superconductivity", "method": {"name": "Harmonic phonons and their coupling to the electrons by linear response in r²SCAN, without spin–orbit coupling, and then the isotropic Eliashberg equations, with an assumed μ* of 0.13, the conventional value (arXiv:cond-mat/9604124), which we take at the phonons' root mean square energy", "program": "dft", "known_error": "In our tests on 39 superconductors it gave 0.3 to 5.5 times the measured transition temperature, and typically 1.3 times, on 20 its λ was typically 1.5 times the value inferred from experiment, and a few metals that hardly superconduct, or don't, got transitions of up to 12 K."}, "notes": ["The mesh of phonons stands for a supercell 13 Å wide. The electrons' smearing of 0.4 eV, with which the phonons were calculated, can hide a weak charge-density wave. For the sums over the Fermi surface, the phonons and their coupling were interpolated onto a much denser mesh.", "Our own script gets the gap at 0 K, which is Δ and not 2Δ, from the isotropic transition by Mitrović's fit, the coherence length from that gap, and the penetration depth from λ and the plasma energy, as means over directions for a crystal without defects."], "caution": "Some of these results are doubtful; see the notes after them.", "structure": {"origin_choice": 2, "cell": {"a": 9.428}, "sites": [["Cu", "8a", 0.125, 0.125, 0.125], ["Co", "16d", 0.5, 0.5, 0.5], ["S", "32e", 0.2621, 0.2621, 0.2621]], "relaxed_in": "r²SCAN", "starting_structure": "a measured one from the Crystallography Open Database"}, "values": {"electron_phonon_coupling_lambda": 0.53, "lambda_by_the_element_that_moves": {"Cu": 0.1, "Co": 0.18, "S": 0.25}, "three_lowest_branches_share_of_lambda_percent": 27, "most_strongly_coupled_share_of_the_zone_that_gives_half_of_lambda_percent": 46, "superconducting_temperature_K": 2.1, "superconducting_temperature_at_other_mu_star_K": {"0.10": 3.4, "0.16": 1.1}, "superconducting_temperature_anisotropic_K": 2.1, "superconducting_temperature_by_mcmillans_formula_K": 2.5, "superconducting_temperature_by_allen_and_dynes_formula_K": 2.5, "superconducting_gap_meV": 0.32, "gap_spread_percent": 15, "london_penetration_depth_nm": 95, "coherence_length_nm": 100, "sommerfeld_coefficient_with_phonon_enhancement_mJ_per_K2_per_mol_of_formula_units": 16, "states_of_both_spins_at_fermi_level_per_eV_per_atom": 0.63, "plasma_energy_eV": 2.6, "root_mean_square_fermi_speed_1e6_m_per_s": 0.24, "coupling_weighted_logarithmic_mean_phonon_energy_meV": 22, "coupling_weighted_root_mean_square_phonon_energy_meV": 28, "lambda_times_mean_square_phonon_energy_meV2": 430, "phonon_energy_below_which_half_of_lambda_lies_meV": 24, "highest_phonon_energy_meV": 51}, "measured": ["The measured superconducting critical temperature is 4.2 K, by resistivity, susceptibility and heat capacity, on a polycrystal (Jin et al., arXiv:2107.09848, 2021)."], "ground_state": {"method": "r²SCAN", "program": "dft", "energy_above_hull_meV_per_atom": 0, "magnetic_order": "none"}, "notes_on_the_results": {"notes": ["The density of states is averaged over much less than 0.1 eV, and a mean over that range differs from it.", "The anisotropic transition temperature is from equations that let the gap vary over the Fermi surface, and follow the density of states away from the Fermi level. At a quarter of that temperature, the middle 90% of the states at the Fermi level have gaps of 0.30 to 0.35 meV, a spread of 15% of their mean.", "With an eighth of the points on the mesh for the Fermi surface, λ comes out 7% higher, and the transition 0.7 K higher. The density of states on the mesh for the Fermi surface is 4% below the converged one, so λ is probably about as much too low. The figure that is given for the states at the Fermi level is the converged one, and not the mesh's. The phonons' own mesh wasn't refined.", "The Fermi level lies on a narrow peak, where the density of states is 32% above its mean over about 0.2 eV either way. The smeared phonons don't feel that peak, and scattering would wash it out, so λ may be too high. Spin fluctuations are left out, and if they are strong here they would lower the transition, or remove it."]}, "run_times": {"this_property": ["r²SCAN single point, 2 runs (14 atoms): 7 s (4×4×4 k-mesh) and 15 s (432 k-points) on 4 vCPUs (AMD EPYC).", "r²SCAN relaxation (14 atoms, 6×6×6 k-mesh, 2 steps): 5 s on 16 vCPUs (AMD EPYC).", "r²SCAN DFPT electron–phonon coupling with its ground state, Boltzmann resistivity and Eliashberg equations (14 atoms, 4×4×4 k-mesh, 2×2×2 q-mesh, 12×12×12 fine k- and q-mesh): 43 min on 16 vCPUs (AMD EPYC).", "Together these used 12 vCPU-hours."]}}